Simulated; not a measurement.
{"formula": "ZrNiH3", "space_group": "Cmcm", "property": "vacancy", "of": {"defect": "Zr vacancy", "charge": 0}, "method": {"name": "r²SCAN supercell, relaxed in a fixed cell", "program": "dft", "known_error": "In 25 pure metals the vacancy's energy was 0.3 eV from the measured one on average and up to 1.1 eV off; no alloy or metallic compound was checked, and of magnetic compounds only two oxides, whose O vacancies were 0.3 and 0.9 eV too high."}, "notes": ["It is in a supercell of 100 atoms that repeats every 10.2 Å.", "In the compound the chemical potential of Zr is at most its element's, and wherever it is lower, the vacancy costs less by as much."], "caution": "Some of these results are doubtful; see the notes after them.", "structure": {"cell": {"a": 3.503, "b": 10.458, "c": 4.3}, "sites": [["Zr", "4c", 0, 0.1386, 0.25], ["Ni", "4c", 0, 0.4306, 0.25], ["H", "4c", 0, 0.9308, 0.25], ["H", "8f", 0, 0.3133, 0.501]], "relaxed_in": "r²SCAN", "starting_structure": "a calculated one from the Materials Project"}, "values": {"formation_energy_with_its_atom_put_in_its_element_eV": 3.78, "the_same_with_no_atom_moved_eV": 3.94, "element_as": "ω-Zr (space group P6/mmm, lower in r²SCAN than its usual form)", "change_of_net_moment_muB": null}, "ground_state": {"method": "r²SCAN", "program": "dft", "energy_above_hull_meV_per_atom": 0, "magnetic_order": "none"}, "notes_on_the_results": {"notes": ["Relaxing moves the nearest atoms: 9 H by between 0.06 Å inwards and 0.10 Å outwards.", "A learned potential (PET-OMat) gave DFT its first guess, and found no other low minimum by pushing the atoms around this vacancy.", "It came out with a moment of 0.7 μB, which isn't settled, since r²SCAN gives false moments to some non-magnetic metals."]}, "run_times": {"this_property": ["The learned potential PET-OMat, relaxations of a supercell with a vacancy (99 atoms, 1 defect position): 62 s on 16 vCPUs (AMD EPYC).", "r²SCAN relaxation in a fixed cell, 3 runs (24 k-points): from 27 s (99 atoms, 5 steps) to 2.2 min (99 atoms, spin-polarised, 4 steps) on 16 vCPUs, summing to 3.8 min.", "r²SCAN single point, 5 runs: from 35 s (10 atoms, 1,920 k-points) to 14 min (99 atoms, 192 k-points, spin-polarised) on 16 vCPUs, summing to 21 min.", "r²SCAN single point (10 atoms, 240 k-points): 8 s on 4 vCPUs (Intel Xeon).", "Together these used 7.0 vCPU-hours.", "Its runs, timed or not, include those on the perfect crystal, but not any shared ones behind its element's energy."]}}